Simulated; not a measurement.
{"formula": "La3Ti3O8Se2", "space_group": "P2_1/m", "property": "magnetic ground state among collinear orders", "method": {"name": "r²SCAN+U (U = 1.4 eV on Ti)", "program": "dft", "known_error": "On oxides and halides with a U in our tests, it told rightly whether a magnet has a net moment or is an antiferromagnet in 158 of 184, missed measured ordered moments by 0.3 μB on average, and gave an order to 10 of 11 that really have none. Its competing phases and elements may have used any of our builds. Put on one zero, their energies agreed within 0.13 meV per atom in nine of ten, but about one magnetic run in fifty ended in another state."}, "notes": ["The moments are spins alone, and a site's is that within a sphere whose radius is about 0.4 of its atom's shortest bond.", "A label such as Ti1 counts that element's sites, in the structure's order.", "A U can give moments to a compound with one d electron that really has none, as it does the metal SrVO₃, and VO₂, whose ions really pair."], "caution": "Some of these results are doubtful; see the notes after them.", "values": {"magnetic_order": "antiferromagnetic", "kind_of_order_is_decided_in_this_method": true, "net_moment_μB_per_formula_unit": 0.0, "site_moments_μB": {"Ti1": [0.63, -0.63]}, "list_of_orders": [{"order": "spins opposed in half of the Ti1–Ti1 pairs at 3.15 Å, all at 3.98 Å, all at 9.96 Å and half at 11.76 Å", "energy_meV_per_magnetic_atom": -23}, {"order": "the ground state's order (spins opposed in half of the Ti1–Ti1 pairs at 3.15 Å, all at 3.98 Å, none at 9.96 Å and half at 11.76 Å)", "energy_meV_per_magnetic_atom": -23}, {"order": "spins opposed in all of the Ti1–Ti1 pairs at 3.15 Å, none at 3.98 Å, none at 9.96 Å and all at 11.76 Å", "energy_meV_per_magnetic_atom": -10.9}, {"order": "spins opposed in all of the Ti1–Ti1 pairs at 3.15 Å, none at 3.98 Å, none at 9.96 Å and none at 11.76 Å", "energy_meV_per_magnetic_atom": -10.9}, {"order": "parallel spins", "energy_meV_per_magnetic_atom": 0}]}, "structure": {"cell": {"a": 9.955, "b": 3.976, "c": 13.831, "beta": 110.99}, "sites": [["La", "2e", 0.1142, 0.25, 0.1648], ["La", "2e", 0.1819, 0.25, 0.591], ["La", "2e", 0.3293, 0.25, 0.917], ["Ti", "2e", 0.4526, 0.25, 0.4056], ["Ti", "2e", 0.5488, 0.25, 0.2305], ["Ti", "2e", 0.7818, 0.25, 0.5992], ["O", "2e", 0.2524, 0.25, 0.422], ["O", "2e", 0.3795, 0.25, 0.2512], ["O", "2e", 0.4063, 0.25, 0.7652], ["O", "2e", 0.5276, 0.25, 0.087], ["O", "2e", 0.5705, 0.25, 0.5646], ["O", "2e", 0.64, 0.25, 0.383], ["O", "2e", 0.8565, 0.25, 0.7374], ["O", "2e", 0.9108, 0.25, 0.5311], ["Se", "2e", 0.8211, 0.25, 0.9806], ["Se", "2e", 0.8633, 0.25, 0.2528]], "relaxed_in": "r²SCAN+U (U = 1.4 eV on Ti)", "starting_structure": "a guess, made by putting other elements into another crystal's structure, and relaxing or resizing it with learned potentials"}, "ground_state": {"method": "r²SCAN+U", "program": "dft", "energy_above_hull_meV_per_atom": 0}, "notes_on_the_results": {"notes": ["By their coarse meshes of k-points, the list's energies can be several meV off.", "Spins are opposed in half of the Ti1–Ti1 pairs at 3.15 Å and in all at 3.98 Å. The spins form alternating (012) layers, 3.4 Å apart. The pairs that O bridges at over 140° are Ti–O–Ti at 3.98 Å (150°), all opposed.", "This is the lowest state found from 11 collinear starts. The list's distances and energies, per magnetic atom, are from rougher runs with fewer k-points, on the structure relaxed from parallel spins. With the two compared states relaxed and with the full k-points, this state lies 25 meV per magnetic atom below parallel spins. The list leaves out further states, from −10.9 up. The atoms that count as magnetic here are 1/3 of the Ti.", "The electrons with a U may settle in several states, and this is the lowest that a search found in this cell."]}}